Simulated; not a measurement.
{"formula": "BaCeAgSeS2", "space_group": "Cmcm", "property": "orbital make-up of the electronic states", "method": {"name": "r²SCAN+rVV10, with Löwdin's projections of the states", "program": "our DFT code", "known_error": "In our tests on 61 crystals, our DFT code and VASP agreed within 0.05 eV on a centre and 1 point on a share nine times in ten, but another choice of orbitals often changes a share by 10 to 60% of itself, and typically moves a centre by 0.1 eV, or by 0.3 for an early metal's d and 0.7 for a metal's p."}, "notes": ["Our DFT code projects the states on free atoms' orbitals, made orthogonal by Löwdin's method, and our own script averages over energy, so counts and shares are approximate.", "A shell's centre is the mean energy of the middle 80% of its filled states, over all its element's atoms, and its marks are the means around their 10% and 90% points. Its count includes its share of the bonds, so a formally empty shell has one too.", "Energies are from the valence-band top, and states are counted down to −12 eV, or −17 for Ba 5p, Ce 5d, Se 4p and S 3p. A shell may have gaps between its marks, so its centre is a mean and needn't be a level. Weight in a distant band can pull a mark far out, and the centre too.", "The shares of the highest filled and the lowest empty state are means over any states that are degenerate with them. Those within 0.3 eV can differ, since a flatter band nearby can outweigh that state.", "The rest of the states lies in shells that aren't named, such as most elements' outer s, or in no orbital, as between the atoms. Most metals' empty p shells aren't projected on, so their neighbours' counts and shares take in part of that weight.", "The empty d shell of Ba is projected on for the shares, and not for the counts.", "The d shells of Ba and Ce are wide enough to take in part of the neighbours' states, so their weight in the filled states can be too high.", "These states are calculated without spin–orbit coupling, which would split Ba 5p, Ce 4f and Se 4p.", "The remaining notes are on the crystal's structure and ground state.", "r²SCAN leaves the 4f electron of trivalent Ce at the Fermi level, which can make an insulator a metal. A partly filled 4f shell has several states in r²SCAN, and a calculation can end in one that is up to 0.1 eV per atom above the lowest.", "Beside the open 4f shell of trivalent Ce, Eu or Yb, the gap in r²SCAN+rVV10 usually opens at the 4f levels, and was 4 to 8 times too narrow in our tests on five oxides.", "r²SCAN+rVV10 can choose the wrong magnetic order, or give one to a crystal that really has none."], "caution": "The crystal's structure or ground state is in some doubt; see the notes after the results.", "values": {"filled_shells": {"Ag 4d": {"electrons_per_atom": 9.7, "centre_eV": -4.97, "lower_mark_eV": -5.6, "upper_mark_eV": -2.6}, "Ba 5p": {"electrons_per_atom": 6.0, "centre_eV": -13.82, "lower_mark_eV": -14.4, "upper_mark_eV": -12.8}, "Ce 5d": {"electrons_per_atom": 1.8, "centre_eV": null, "lower_mark_eV": null, "upper_mark_eV": -2.3}, "Ce 4f": {"electrons_per_atom": 1.3, "centre_eV": -0.28, "lower_mark_eV": -2.3, "upper_mark_eV": 0.0}, "Se 4p": {"electrons_per_atom": 4.9, "centre_eV": -3.41, "lower_mark_eV": -5.5, "upper_mark_eV": -1.8}, "S 3p": {"electrons_per_atom": 4.9, "centre_eV": -3.07, "lower_mark_eV": -5.0, "upper_mark_eV": -1.9}}, "shares_within_0.3_eV_of_the_valence_band_top_percent": {"Ce 4f": 99}, "shares_within_0.3_eV_of_the_conduction_band_bottom_percent": {"Ce 4f": 77, "Ce 5d": 11, "Ba 5d": 7, "S 3p": 1, "Se 4p": 1, "Ag 4d": 1, "the rest": 3}, "shares_of_the_highest_filled_state_percent": {"Ce 4f": 99}, "shares_of_the_lowest_empty_state_percent": {"Ce 5d": 47, "Ba 5d": 37, "Ag 4d": 4, "S 3p": 4, "Se 4p": 2, "the rest": 6}}, "structure": {"cell": {"a": 4.243, "b": 13.901, "c": 10.892}, "sites": [["Ag", "4c", 0, 0.4722, 0.25], ["Ba", "4c", 0, 0.7587, 0.25], ["Ce", "4a", 0, 0, 0], ["Se", "4c", 0, 0.0864, 0.25], ["S", "8f", 0, 0.3666, 0.0623]], "relaxed_in": "r²SCAN+rVV10", "starting_structure": "a calculated one from the Open Quantum Materials Database"}, "ground_state": {"method": "r²SCAN+rVV10", "program": "our DFT code", "energy_above_hull_meV_per_atom": 12, "magnetic_order": "antiferromagnetic", "kind_of_order_is_decided_in_this_method": false}, "notes_on_the_results": {"notes": ["Part of Ce 5d lies far down, among the s bands, which pull its lower mark down to −12.4 eV, and can pull its centre too, which comes out at −4.38 eV, so neither is given as a value.", "The highest energy at which Ba 5p holds most of the states is −13.58 eV, with no empty range between that and the next filled states.", "The remaining notes are on the crystal's structure and ground state.", "The magnetic order is undecided, since the states that were compared may fill their orbitals differently."]}, "run_times": {"this_property": ["Our DFT code, r²SCAN+rVV10 single point with density of states, 2 runs (12 atoms, 147 k-points, 980-point k-mesh for the density of states, spin-polarised): 6.4 to 9.6 min each on 16 vCPUs (Intel Xeon).", "Of these, the runs added for the analysis of the shells (methods run: r²SCAN+rVV10) used 1.7 vCPU-hours.", "Of these, the runs added for the analysis of the band edges (methods run: r²SCAN+rVV10) used 2.6 vCPU-hours.", "A calculation may also rest on runs that weren't added for it."]}}